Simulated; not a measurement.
{"formula": "Tl4CdU3O12", "space_group": "Im-3m", "property": "refractive index and optical absorption", "method": {"name": "r²SCAN by independent particles, moved to HSE06's gap, without excitons, local fields, phonons or spin–orbit coupling", "program": "dft", "known_error": "In our tests on 54 crystals with direct gaps over 1.2 eV, it missed the refractive index measured below the gap by 3% on average, while Abbe numbers were about a quarter too high, and absorption near the edge was often only half the measured."}, "notes": ["The onsets share the error of HSE06's gap. In our three tests on gaps that end in an empty f level, HSE06 without spin–orbit coupling lay 0 to 1.1 eV above the measured optical gap.", "The remaining notes are on the crystal's structure and ground state.", "Where empty 5f levels set the gap, that in r²SCAN can be far narrower than a hybrid functional's, and we haven't tested it against measurement.", "With spin–orbit coupling a gap in r²SCAN is usually too narrow, so it needn't be nearer the real one than the gap without."], "structure": {"cell": {"a": 8.638}, "sites": [["Tl", "8c", 0.25, 0.25, 0.25], ["Cd", "2a", 0, 0, 0], ["U", "6b", 0, 0.5, 0.5], ["O", "12d", 0.25, 0, 0.5], ["O", "12e", 0.2733, 0, 0]], "relaxed_in": "r²SCAN", "starting_structure": "a calculated one from the Alexandria database"}, "values": {"refractive_index_at_long_wavelengths": 2.31, "electronic_permittivity": 5.32, "refractive_index_at_589_nm": 2.41, "abbe_number": 17, "onset_of_direct_absorption_at_1_per_μm_eV": 3.33, "onset_above_band_gap_eV": 0.33, "onset_of_direct_absorption_at_10_per_μm_eV": 3.61, "direct_absorption_at_589_nm_per_μm": 0, "efficiency_of_an_ideal_solar_cell_0.5_μm_thick_by_direct_absorption_percent": 1.9}, "ground_state": {"method": "r²SCAN", "program": "dft", "energy_above_hull_meV_per_atom": 0, "magnetic_order": "none"}, "notes_on_the_results": {"notes": ["Every transition is moved up by 1.30 eV, which makes the least direct gap 3.23 eV, as in HSE06. The band gap in HSE06 is 2.99 eV, and without phonons nothing is absorbed between the two. The calculated cell is nearly 4 copies of a smaller one, whose bands it folds together, so the least direct gap here may be an indirect gap of that smaller cell.", "The transition across r²SCAN's least direct gap, at H in this cell's folded zone, is forbidden or nearly so: its Kane energy 2|p|²/m is under 0.01 eV. The first transition at that point whose mean Kane energy is 1 eV or more lies 1.13 eV higher.", "Up to 10 eV, the mean ε₂, smoothed by 0.1 eV, has peaks of 4.3 at 4.4 eV, 6.9 at 7.2 eV and 8.0 at 8.3 eV.", "Sunlight (AM1.5G) offers 1.9 mA/cm² above the band gap of 2.99 eV, of which a film 500 nm thick on a mirror, with no reflection at its front, absorbs 0.8 by direct transitions. With only the radiative loss of a perfect absorber with that gap, a film's efficiency would be 1.9%.", "With an empty 5f shell, the real absorption can begin far under HSE06's gap. UO₃'s begins about 1 eV under it (Wei et al., Chem. Sci. 16, 6744, 2025), and uranyl salts absorb from 2.5 eV (Skrodzki et al., Sci. Rep. 8, 11629, 2018), though our HSE06 gives UO₂F₂ a gap of 5.0 eV. If p, d or f levels of Tl and uranium form a band edge, spin–orbit coupling mixes them, which can brighten a weak or forbidden transition, though not one that parity forbids. r²SCAN misplaces the f levels of uranium, so the transitions from or to them are unreliable.", "Spin–orbit coupling, which is left out, narrows the band gap by 0.38 eV, and may move the onsets by as much. The Abbe number would be lower, with the edge so near to blue light. A solar cell's efficiency could be far from this one."]}, "run_times": {"this_property": ["HSE06 single point with band energies (20 atoms, 3×3×3 k-mesh, bands at 3 k-points): 86 s on 16 vCPUs (Intel Xeon).", "r²SCAN single point with independent-particle optics (20 atoms, 4×4×4 k-mesh, 196 bands, k·p interpolation between the k-points): 2.2 min on 4 vCPUs (Intel Xeon).", "r²SCAN single point with independent-particle optics (20 atoms, 4×4×4 k-mesh, 1 k-point for the optics, 66 empty bands): 32 s on 4 vCPUs (Intel Xeon).", "Together these used 34 vCPU-minutes."]}}